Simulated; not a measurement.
{"formula": "Fe2Pd5Au5", "space_group": "C2/m", "property": "Bader charges", "method": {"name": "r²SCAN, with Bader's analysis of the density", "program": "our DFT code", "known_error": "In our tests on over 100 crystals, our DFT code's and VASP's mean charges of an element differed by 0.01 e in the median, and by about 0.3 e at most, in perchlorates, where our DFT code's match a calculation with all the electrons."}, "notes": ["Sites are numbered by element in the order of the structure's list, and are given only where an element's atoms differ by 0.05 e or more.", "A Bader charge is not an oxidation state: in a salt it's usually smaller, and in an alloy it also counts how the atoms share the space.", "Our own script averages the atoms' charges, and gives any maximum of the density on a bond between two like atoms of a non-metal or metalloid to those atoms.", "Electrons between the atoms, as in an electride, count as an atom's unless the density has a maximum there.", "The values leave out spin–orbit coupling.", "The remaining notes are on the crystal's structure and ground state.", "r²SCAN puts the magnetic metals Cr, Fe and Co too low in energy beside many of their compounds, so one that has been made can seem unstable, most of all where that element is among its competing phases.", "r²SCAN can give a metal moments that are too large, or that the real one lacks, and can choose the wrong order."], "structure": {"cell": {"a": 11.863, "b": 3.95, "c": 8.915, "beta": 116.04}, "sites": [["Fe", "4i", 0.0868, 0, 0.745], ["Pd", "2a", 0, 0, 0], ["Pd", "4i", 0.1631, 0, 0.4987], ["Pd", "4i", 0.2585, 0, 0.2531], ["Au", "2d", 0, 0.5, 0.5], ["Au", "4i", 0.3337, 0, 0.0001], ["Au", "4i", 0.4173, 0, 0.7475]], "relaxed_in": "r²SCAN", "starting_structure": "a calculated one from the Alexandria database"}, "values": {"mean_charges_e": {"Fe": 0.93, "Pd": -0.09, "Au": -0.28}, "charges_of_unlike_sites_e": {"Pd1": -0.03, "Pd2": -0.09, "Pd3": -0.11, "Au1": -0.36, "Au2": -0.28, "Au3": -0.25}, "mean_basin_volumes_Å3": {"Fe": 10.8, "Pd": 15.5, "Au": 17.7}}, "ground_state": {"method": "r²SCAN", "program": "our DFT code", "energy_above_hull_meV_per_atom": 44, "magnetic_order": "antiferromagnetic"}, "run_times": {"this_property": ["Our DFT code, r²SCAN single point with Bader charges (24 atoms, 270 k-points, spin-polarised): 2.9 min on 16 vCPUs (Intel Xeon)."]}}